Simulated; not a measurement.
{"formula": "MnPd4CuGa2", "space_group": "P4/mmm", "property": "relaxed structure and formation energy", "method": {"name": "r²SCAN", "program": "dft", "known_error": "On magnetic metals in our tests, it missed measured formation enthalpies by 0.08 eV per atom and volumes by 2% on average. Its competing phases and elements may have used any of our builds. Put on one zero, their energies agreed within 0.13 meV per atom in nine of ten, but about one magnetic run in fifty ended in another state."}, "notes": ["A learned potential took the relaxation's first steps, and DFT finished it. No distortion of lower symmetry was looked for, except any that an order of spins or orbitals brings, so the crystal may be unstable against one.", "The hull is built from a list of measured and predicted phases of these elements, in the same method. Most of those were relaxed by a learned potential and then loosely by DFT, which in a few left the potential's cell as it was.", "In our tests the cohesive energies of 22 transition metals missed by 0.4 eV per atom on average, and a compound carries its elements' errors in proportion.", "The states at the Fermi level are averaged over about 0.1 eV.", "A label such as Ga1 counts that element's sites, in the structure's order.", "Our list of phases has no other structure of this formula, so none was compared.", "r²SCAN can give a metal moments that are too large, or that the real one lacks, and can choose the wrong order."], "values": {"formation_energy_eV_per_atom": -0.529, "energy_above_hull_meV_per_atom": 18, "cohesive_energy_eV_per_atom": 4.18, "band_gap_eV": 0.0, "states_at_fermi_level_per_eV_per_atom": 0.34, "unenhanced_sommerfeld_coefficient_mJ_per_K2_per_mol_of_atoms": 0.8, "density_g_per_cm3": 10.02, "volume_Å3_per_atom": 14.16, "magnetic_order": "antiferromagnetic", "kind_of_order_is_decided_in_this_method": true, "net_moment_μB_per_formula_unit": 0.0, "dimensions_of_bonding": 3, "is_polar": false, "nearest_neighbours_Å": {"Pd–Cu": 2.64, "Pd–Ga": 2.64, "Mn–Pd": 2.65}, "neighbours": {"Mn": "8 Pd at 2.65 Å and 2 Ga at 2.87 Å", "Pd": "2 Cu at 2.64 Å, 4 Ga (2 at 2.64 and 2 at 2.65 Å), 2 Mn at 2.65 Å and 2 Pd at 2.85 and 2.89 Å", "Cu": "8 Pd at 2.64 Å and 2 Ga at 2.87 Å", "Ga1": "8 Pd at 2.64 Å and 2 Mn at 2.87 Å", "Ga2": "8 Pd at 2.65 Å and 2 Cu at 2.87 Å"}, "lowest_mixture_of_other_formulas": [{"formula": "Pd2CuGa", "space_group": "I4/mmm", "share_of_atoms": 0.5, "formation_energy_eV_per_atom": -0.495, "structure_is_from": "OQMD"}, {"formula": "PdGa", "space_group": "P2_13", "share_of_atoms": 0.25, "formation_energy_eV_per_atom": -0.656, "structure_is_from": "the Materials Project"}, {"formula": "MnPd", "space_group": "P4/mmm", "share_of_atoms": 0.25, "formation_energy_eV_per_atom": -0.544, "structure_is_from": "the Materials Project"}], "energy_above_that_mixture_meV_per_atom": 18}, "structure": {"cell": {"a": 4.441, "c": 5.743}, "sites": [["Mn", "1a", 0, 0, 0], ["Pd", "4i", 0, 0.5, 0.2518], ["Cu", "1d", 0.5, 0.5, 0.5], ["Ga", "1b", 0, 0, 0.5], ["Ga", "1c", 0.5, 0.5, 0]], "relaxed_in": "r²SCAN", "before_relaxation": {"source": "a calculated one from the Open Quantum Materials Database", "space_group": "P4/mmm", "cell": {"a": 4.35, "c": 6.152}, "sites": [["Mn", "1a", 0, 0, 0], ["Pd", "4i", 0, 0.5, 0.2509], ["Cu", "1d", 0.5, 0.5, 0.5], ["Ga", "1b", 0, 0, 0.5], ["Ga", "1c", 0.5, 0.5, 0]]}}, "notes_on_the_results": {"notes": ["The formation energy is relative to antiferromagnetic δ-Mn (lower in r²SCAN than its usual form), fcc Pd (ferromagnetic in r²SCAN, unlike the real metal; the moments lower that metal by about 10 meV per Pd atom), fcc Cu and α-Ga."]}, "run_times": {"relaxation_and_ground_state": ["The learned potential PET-OMat, first guess at the structure, which DFT may not use (8 atoms): 8 s on 4 vCPUs (Intel Xeon).", "r²SCAN single point, 8 runs (spin-polarised): from 7 s (8 atoms, 72 k-points) to 31 s (16 atoms, 128 k-points, light settings) on 4 vCPUs (AMD EPYC), summing to 3.0 min.", "r²SCAN single point, 2 runs (spin-polarised): 13 s (16 atoms, 384 k-points) and 33 s (32 atoms, 64 k-points, light settings) on 16 vCPUs.", "r²SCAN relaxation, 3 runs (spin-polarised): from 7 s (8 atoms, 360 k-points, 6 steps) to 25 s (16 atoms, 384 k-points, 4 steps) on 16 vCPUs, summing to 46 s.", "r²SCAN single point with band energies (16 atoms, 384 k-points, bands at 113 k-points, spin-polarised): 42 s on 16 vCPUs (Intel Xeon).", "Together these used 48 vCPU-minutes."]}}